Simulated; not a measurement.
{"subject": "a clean grain boundary", "material": "Ir (fcc)", "boundary": "Σ5 (310)[001] symmetric tilt boundary", "method": "Plane-wave PAW DFT in our DFT code, at 0 K, without vibrations or spin–orbit coupling. The cell is a periodic bicrystal of 44 atoms, with two equivalent boundaries about 14 Å apart. r²SCAN relaxed its atoms (to 0.01 eV/Å, from a shaken start in place of the program's test for saddles) and its third vector, with the other two held at r²SCAN's bulk lattice. The boundary's energy is the bicrystal's excess over the perfect crystal, on the same k-points in the plane. The work of separation is the energy to part one boundary into two faces in the same repeat, so it has no plastic work and no larger reconstruction. The faces are as the cut leaves them, and may keep part of the boundary. r²SCAN relaxed the faces on a coarser mesh, and their energy is on the bicrystal's. The values in PBEsol and RPBE are single points on r²SCAN's structures, scaled evenly to each method's own bulk volume. The bicrystal's mesh has 144 k-points, a Gaussian smearing of 0.15 eV is extrapolated to none, and the smooth cutoff's middle is 570 eV in r²SCAN, 450 eV in PBEsol and 450 eV in RPBE. The search for lower electronic states was on for these energies.", "search": "Potentials only proposed the structures. 1,660 trials, many with annealing, varied the grains' slide and the boundary's number of atoms, in repeats of up to 4 coincidence cells. Most ran on the learned potential NEP89, and the learned potential PET-MAD ranked the best. The first two searches, which were independent, ended on the same energy. r²SCAN relaxed 4 candidates, and this is the lowest that ended soundly, or the simplest within 0.003 J/m² plus 0.7% of it. The cut is the weakest that the potential found among 23 flat and wavy ones.", "lab_check": "This sort missed its lab check, of clean boundaries in metals. The median of three of our higher-energy boundaries stood for a polycrystal. The energies were measured hot, and ours are at 0 K. Works of separation are unchecked.", "our_tests": "These are of samples from all our crystals. Of 62 boundaries searched again, about three times as long and from other seeds, 4 fell by 3 to 5% in energy and no other by over 1%. In 30, grains 1.7 times as thick changed the energy by 1.3% on average (at most 6.5%), and the excess volume by 0.03 Å (10% of its mean). Relaxing 13 again, with no symmetry and the program's own tolerances and test for saddles, left 12 within 0.5%, while one grain of the other transformed. On six, VASP's r²SCAN was within 3% of our DFT code's in the work of separation, and in the energy within 4%, or 0.003 J/m² for a twin of 0.02.", "geometry": {"relation": "The upper grain is the lower one turned by 180° about the boundary's normal.", "disorientation_deg": 36.9, "lower_grain's_directions": {"x": "[001]", "y": "[1-30]"}, "r²SCAN_lattice_constants_A": [3.845, 3.845, 3.845], "in_series": ["symmetric tilt about [001], at 36.9° (the tilt angle, which is 0° on (100))", "the misorientation of the (310) twin, on other planes through [001], at 0.0° (the plane's inclination to (310))"]}, "boundary_energy_J_m2": {"r²SCAN": 1.66, "PBEsol": 1.817, "RPBE": 1.519}, "work_of_separation_J_m2": {"r²SCAN": 5.01, "PBEsol": 5.27, "RPBE": 4.09}, "agreement": "The methods agree on the sign of the boundary's energy, and span 18% of r²SCAN's value. The methods agree on the sign of the work of separation, and span 24% of r²SCAN's value.", "r²SCAN_form": {"about": "A bond joins atoms within 3.28 Å. An atom is disturbed if its nearest shells, of twelve or more atoms, lie, as a root mean square, over a tenth of the shortest bond from their places in either grain. A hole's radius is the distance from its middle to the nearest nucleus. Counts are for one boundary.", "excess_volume_A3_per_A2": 0.4, "repeat_in_coincidence_cells": 1, "repeat's_area_A2": 23.4, "the_boundary's_plane_is": "a glide plane", "disturbed_atoms_per_nm2": 34.2, "net_bonds_missing_per_nm2": 25.7, "bonds_cut_in_separation_per_nm2": 34.2, "shortest_distances_A": {"bicrystal": {"Ir–Ir": 2.5}, "bulk": {"Ir–Ir": 2.72}}, "roomiest_hole's_radius_A": {"bicrystal": 2.13, "bulk": 1.92}}, "r²SCAN_sites": {"about": "The 4 most disturbed of the boundary's unlike sites, and then the bulk's.", "columns": ["element", "height_over_the_boundary_A", "in_each_repeat", "bonds", "shortest_bond_A", "mean_bond_A", "voronoi_volume_A3", "bader_charge_e"], "rows": [["Ir", 0.59, 2, 11, 2.5, 2.79, 15.4, -0.06], ["Ir", 1.09, 2, 10, 2.72, 2.75, 16.6, 0.0], ["Ir", 1.81, 2, 10, 2.5, 2.67, 14.9, 0.0], ["Ir", 2.32, 2, 11, 2.63, 2.7, 14.8, 0.03], ["Ir", "bulk", null, 12, 2.72, 2.72, 14.2, 0.0]]}, "r²SCAN_other_forms": [{"repeat_in_coincidence_cells": 3, "boundary_energy_J_m2": 1.746, "excess_volume_A3_per_A2": 0.42}, {"repeat_in_coincidence_cells": 2, "boundary_energy_J_m2": 1.777, "excess_volume_A3_per_A2": 0.4}], "r²SCAN_structure": {"about": "The relaxed bicrystal, in Cartesian Å. One boundary lies at z = 13.78, and the other at about 0.", "cell": [[3.845, 0.0, 0.0], [0.0, 6.079, 0.0], [0.0, 0.0, 27.56]], "atoms": ["Ir 2.88 2.53 0.59", "Ir 0.96 0.59 1.09", "Ir 2.88 4.87 1.81", "Ir 0.96 3.02 2.32", "Ir 2.88 1.22 2.91", "Ir 0.96 5.45 3.54", "Ir 2.88 3.64 4.19", "Ir 0.96 1.82 4.76", "Ir 2.88 6.07 5.36", "Ir 0.96 4.26 5.98", "Ir 2.88 2.42 6.60", "Ir 0.96 0.62 7.18", "Ir 2.88 4.86 7.80", "Ir 0.96 3.05 8.42", "Ir 2.88 1.21 9.02", "Ir 0.96 5.48 9.59", "Ir 2.88 3.67 10.24", "Ir 0.96 1.82 10.87", "Ir 2.88 0.02 11.46", "Ir 0.96 4.25 11.97", "Ir 2.88 2.45 12.69", "Ir 0.96 0.51 13.19", "Ir 0.96 3.55 14.37", "Ir 2.88 5.49 14.87", "Ir 0.96 1.21 15.59", "Ir 2.88 3.06 16.10", "Ir 0.96 4.86 16.69", "Ir 2.88 0.63 17.32", "Ir 0.96 2.44 17.97", "Ir 2.88 4.25 18.54", "Ir 0.96 0.01 19.14", "Ir 2.88 1.82 19.76", "Ir 0.96 3.66 20.38", "Ir 2.88 5.46 20.96", "Ir 0.96 1.22 21.58", "Ir 2.88 3.03 22.20", "Ir 0.96 4.86 22.80", "Ir 2.88 0.60 23.37", "Ir 0.96 2.41 24.02", "Ir 2.88 4.26 24.65", "Ir 0.96 6.06 25.24", "Ir 2.88 1.83 25.75", "Ir 0.96 3.63 26.47", "Ir 2.88 5.57 26.97"]}, "run_times": ["search for the boundary's low forms, on the learned potential NEP89 (in LAMMPS) and the learned potential PET-MAD, 2 runs: 444 to 636 s each on 16 vCPUs (AMD EPYC).", "r²SCAN relaxation of the bulk, in our DFT code (1 atoms): 14 s on 16 vCPUs (AMD EPYC).", "r²SCAN relaxation of one form of the boundary, with single points of it and of the perfect crystal, in our DFT code, 4 runs (40 to 120 atoms): 121 to 712 s each on 16 vCPUs (AMD EPYC).", "search for the boundary's lowest vacancy and self-interstitial, on the search's potentials (176 atoms): 100 s on 16 vCPUs (AMD EPYC).", "r²SCAN relaxation of the boundary's supercell, in our DFT code, 2 runs (176 atoms): 73 to 540 s each on 16 vCPUs (AMD EPYC).", "search for the weakest cut, on the learned potential PET-MAD (44 atoms): 61 s on 16 vCPUs (AMD EPYC).", "r²SCAN relaxation and single point of the cleaved cell, in our DFT code (44 atoms): 742 s on 16 vCPUs (AMD EPYC).", "r²SCAN single points of the bicrystal and the perfect crystal, in our DFT code, 2 runs (44 to 80 atoms): 1,024 to 1,446 s each on 16 vCPUs (AMD EPYC).", "PBEsol relaxation of the bulk, in our DFT code (1 atoms): 16 s on 16 vCPUs (AMD EPYC).", "PBEsol single points of the bicrystal and the perfect crystal, in our DFT code (44 atoms): 277 s on 16 vCPUs (AMD EPYC).", "PBEsol single point of the cleaved cell, in our DFT code (44 atoms): 285 s on 16 vCPUs (AMD EPYC).", "RPBE relaxation of the bulk, in our DFT code (1 atoms): 12 s on 16 vCPUs (AMD EPYC).", "RPBE single points of the bicrystal and the perfect crystal, in our DFT code (44 atoms): 293 s on 16 vCPUs (AMD EPYC).", "RPBE single point of the cleaved cell, in our DFT code (44 atoms): 319 s on 16 vCPUs (AMD EPYC).", "r²SCAN single points of the bicrystal and the perfect crystal, in our DFT code (120 atoms): 1,429 s on 32 vCPUs (AMD EPYC)."]}